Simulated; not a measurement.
{"formula": "NbSeI", "space_group": "R3m", "property": "phonon spectrum", "method": {"name": "harmonic phonons by finite displacements in r²SCAN+rVV10", "program": "The DFT code for the forces and phonopy 4.13 for the interpolation, with our own scripts for the force constants and sums", "known_error": "In our tests of r²SCAN on magnetic insulators, mostly with a U, the highest optical frequency at Γ, without any longitudinal shift, was typically 1% from the measured one and at worst 35% (17 crystals), and the entropy, which lacks the spins' part, up to 22% too low (4)."}, "notes": ["The force constants are from frozen waves at 4 distinct wavevectors, on a superlattice that is at least 15 Å across.", "The LO–TO splitting is from Born charges and ε∞ found by perturbation theory with PBEsol+U, on the crystal as relaxed in PBEsol+U, with a U of 3.5 eV on Nb, so the longitudinal modes and the highest frequency are less sure than the rest.", "The sums over the modes are given whether or not the crystal survives to each temperature, and leave out anharmonicity, thermal expansion and the spins' part.", "An instability between the calculated wavevectors could be missed, as could a weak one to a uniform strain.", "The Debye temperature is that of a Debye spectrum with the same mean frequency, and can lie far from the usual one, which rests on the sound waves.", "The dispersion's lines are in the reciprocal axes of the conventional cell, and run from Γ up to the wave that doubles the primitive cell. A point with * is interpolated, which is least sure for the lowest branches, and can make a real mode imaginary. At ζ = 0 the longitudinal modes have their shift for that direction.", "Wavevectors q are in the reciprocal axes of the conventional cell.", "The values leave out spin–orbit coupling.", "The remaining notes are on the crystal's structure and ground state.", "Without a U, the gap in r²SCAN+rVV10 of a compound with moments on an open d shell can be several times too narrow.", "r²SCAN+rVV10 can choose the wrong magnetic order, or give one to a crystal that really has none."], "caution": "The crystal's structure or ground state is in some doubt; see the notes after the results.", "values": {"has_imaginary_modes": false, "highest_frequency_cm-1": 311, "optical_frequencies_at_gamma_cm-1": [81, 81, 81, 94, 94, 97, 98, 100, 100, 106, 106, 117, 117, 122, 125, 125, 135, 150, 150, 160, 205, 205, 211, 217, 222, 222, 239, 243, 243, 277, 293, 311, 311], "frequencies_at_zone_boundary_cm-1": {"q = (1/2, 0, 1/2)": [42, 42, 67, 68, 72, 77, 98, 99, 100, 100, 102, 105, 107, 108, 114, 117, 120, 125, 126, 131, 145, 148, 152, 205, 206, 209, 217, 220, 227, 240, 243, 248, 271, 287, 304, 311], "q = (0, 0, 3/2)": [43, 43, 69, 71, 71, 80, 94, 94, 103, 103, 107, 108, 108, 109, 111, 112, 112, 127, 128, 128, 143, 143, 154, 204, 204, 207, 219, 222, 222, 238, 247, 247, 272, 294, 304, 304], "q = (0, 1/2, 1)": [56, 56, 66, 66, 80, 87, 88, 91, 95, 97, 103, 109, 109, 111, 115, 117, 121, 122, 123, 133, 142, 145, 152, 204, 205, 208, 217, 221, 227, 241, 243, 251, 270, 287, 304, 306]}, "dispersion_cm-1": {"(ζ, 0, 0)": {"ζ = 0": [0, 0, 0, 81, 81, 81, 94, 94, 97, 98, 100, 100, 106, 107, 117, 117, 122, 125, 126, 135, 150, 155, 160, 205, 205, 211, 217, 221, 222, 239, 243, 243, 277, 293, 311, 311], "ζ = 3/4*": [42, 48, 66, 68, 77, 82, 85, 92, 101, 103, 104, 107, 111, 111, 113, 113, 120, 123, 129, 130, 144, 146, 153, 205, 205, 208, 218, 221, 224, 239, 245, 248, 272, 290, 304, 308], "ζ = 3/2": [56, 56, 66, 66, 80, 87, 88, 91, 95, 97, 103, 109, 109, 111, 115, 117, 121, 122, 123, 133, 142, 145, 152, 204, 205, 208, 217, 221, 227, 241, 243, 251, 270, 287, 304, 306]}, "(ζ, ζ, 0)": {"ζ = 0": [0, 0, 0, 81, 81, 81, 94, 94, 97, 98, 100, 100, 106, 107, 117, 117, 122, 125, 126, 135, 150, 155, 160, 205, 205, 211, 217, 221, 222, 239, 243, 243, 277, 293, 311, 311], "ζ = 1/3*": [51, 60, 66, 67, 74, 77, 88, 95, 99, 101, 106, 107, 108, 112, 114, 116, 119, 123, 128, 130, 145, 145, 151, 205, 205, 208, 217, 221, 228, 241, 243, 249, 270, 286, 304, 308], "ζ = 1/2": [56, 56, 66, 66, 80, 87, 88, 91, 95, 97, 103, 109, 109, 111, 115, 117, 121, 122, 123, 133, 142, 145, 152, 204, 205, 208, 217, 221, 227, 241, 243, 251, 270, 287, 304, 306]}, "(0, 0, ζ)": {"ζ = 0": [0, 0, 0, 81, 81, 81, 94, 94, 97, 98, 100, 100, 106, 106, 117, 117, 124, 125, 125, 135, 150, 150, 161, 205, 205, 212, 217, 221, 221, 239, 243, 243, 277, 293, 311, 311], "ζ = 3/4*": [27, 27, 50, 74, 79, 79, 93, 93, 102, 102, 103, 103, 107, 107, 112, 112, 120, 128, 128, 132, 147, 147, 157, 205, 205, 209, 218, 222, 222, 239, 245, 245, 275, 294, 308, 308], "ζ = 3/2": [43, 43, 69, 71, 71, 80, 94, 94, 103, 103, 107, 108, 108, 109, 111, 112, 112, 127, 128, 128, 143, 143, 154, 204, 204, 207, 219, 222, 222, 238, 247, 247, 272, 294, 304, 304]}}, "density_of_states": {"bin_width_cm-1": 20, "percent_of_modes": [0, 2, 4, 9, 11, 21, 9, 8, 0, 0, 11, 7, 7, 3, 3, 6]}, "mean_frequency_cm-1": 154, "mean_frequency_by_element_cm-1": {"Nb": 190, "Se": 171, "I": 102}, "debye_temperature_of_the_mean_frequency_K": 296, "widest_gap_cm-1": 43, "branch_groups": [{"branches": 20, "range_cm-1": [0, 135], "kinetic_energy_percent": {"I": 57, "Se": 25, "Nb": 18}}, {"branches": 3, "range_cm-1": [142, 161], "kinetic_energy_percent": {"Se": 51, "Nb": 31, "I": 17}}, {"branches": 6, "range_cm-1": [204, 228], "kinetic_energy_percent": {"Nb": 57, "Se": 42}}, {"branches": 3, "range_cm-1": [238, 251], "kinetic_energy_percent": {"Nb": 68, "Se": 31}}, {"branches": 1, "range_cm-1": [269, 277], "kinetic_energy_percent": {"Nb": 57, "Se": 43}}, {"branches": 1, "range_cm-1": [286, 294], "kinetic_energy_percent": {"Se": 53, "Nb": 46}}, {"branches": 2, "range_cm-1": [303, 311], "kinetic_energy_percent": {"Se": 50, "Nb": 49}}], "zero_point_energy_meV_per_atom": 28.7, "vibrational_free_energy_meV_per_atom": {"50 K": 28, "100 K": 23, "200 K": 2, "298 K": -31, "600 K": -173, "1000 K": -422}, "vibrational_entropy_J_per_K_mol_atoms": {"50 K": 4.5, "100 K": 13.3, "200 K": 27.1, "298 K": 36.2, "600 K": 53.2, "1000 K": 65.8}, "isochoric_heat_capacity_J_per_K_mol_atoms": {"50 K": 8.7, "100 K": 16.8, "200 K": 22.2, "298 K": 23.6, "600 K": 24.6, "1000 K": 24.8}, "isochoric_specific_heat_at_298_K_J_per_g_K": 0.237, "mean_on_site_force_constant_N_per_m": {"Nb": 230, "Se": 164, "I": 83}, "rms_displacement_along_one_axis_at_298_K_Å": {"Nb": 0.082, "Se": 0.092, "I": 0.092}, "rms_displacement_along_one_axis_at_0_K_Å": {"Nb": 0.036, "Se": 0.041, "I": 0.038}, "rms_displacement_by_axis_at_298_K_Å": {"Nb": {"c": 0.084, "perpendicular to c": 0.081}, "Se": {"c": 0.092, "perpendicular to c": 0.092}, "I": {"c": 0.09, "perpendicular to c": 0.093}}}, "structure": {"cell": {"a": 7.74, "c": 18.4}, "sites": [["Nb", "3a", 0, 0, 0], ["Nb", "9b", 0.1348, 0.8652, 0.8785], ["Se", "3a", 0, 0, 0.7804], ["Se", "9b", 0.1548, 0.8452, 0.6165], ["I", "3a", 0, 0, 0.2848], ["I", "9b", 0.1626, 0.8374, 0.1165]], "relaxed_in": "r²SCAN+rVV10", "starting_structure": "a measured one from the Crystallography Open Database"}, "ground_state": {"method": "r²SCAN+rVV10", "program": "dft", "energy_above_hull_meV_per_atom": 0, "magnetic_order": "ferromagnetic", "kind_of_order_is_decided_in_this_method": false}, "notes_on_the_results": {"notes": ["The optical frequencies at Γ are without the shift of the longitudinal modes, which takes none above the highest.", "The zone's boundary is listed only where a wave doubles the cell. The softest mode there has 41% of its kinetic energy on I, 31% on Nb and 28% on Se, and moves the atoms mostly perpendicular to c.", "The forces are those of its calculated ferromagnetic order at 0 K.", "The remaining notes are on the crystal's structure and ground state.", "The crystal's relaxation began in space group F-43m with 12 atoms in the primitive cell, and didn't keep that symmetry.", "The magnetic order is undecided, since the lowest states are too close to rank with confidence."]}, "run_times": {"this_property": ["r²SCAN+rVV10 single point, 71 runs (spin-polarised): from 27 s (12 atoms, 6×6×6 k-mesh) to 3.3 min (24 atoms, 108 k-points) on 16 vCPUs (AMD EPYC), summing to 2.5 h.", "PBEsol+U single point, 3 runs (12 atoms, spin-polarised): from 14 s (3×3×3 k-mesh) to 27 s (5×5×5 k-mesh) on 4 vCPUs (AMD EPYC), summing to 66 s.", "PBEsol+U relaxation (12 atoms, 4×4×4 k-mesh, spin-polarised, 8 steps): 19 s on 16 vCPUs (AMD EPYC).", "PBEsol+U single point with band energies, 2 runs (12 atoms, 5×5×5 k-mesh, spin-polarised): 21 s (bands at 32 k-points) and 23 s (bands at 64 k-points) on 16 vCPUs (AMD EPYC).", "PBEsol+U single point with band energies (12 atoms, 5×5×5 k-mesh, bands at 22 k-points, spin-polarised): 47 s on 4 vCPUs (AMD EPYC).", "PBEsol+U DFPT permittivity and Born charges with their ground state (12 atoms, 4×4×4 k-mesh, further k-points of its own for the field's response, spin-polarised): 95 s on 16 vCPUs (AMD EPYC).", "phonopy, phonon spectrum and thermal properties from given force constants (12 atoms): 2 s on 4 vCPUs (AMD EPYC).", "phonopy, phonon density of states from given force constants (12 atoms): 2 s on 4 vCPUs (AMD EPYC).", "phonopy, phonon dispersion from given force constants (12 atoms): 2 s on 4 vCPUs (AMD EPYC).", "Together these used 41 vCPU-hours."]}}